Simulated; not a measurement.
{"formula": "NaCu4F8", "space_group": "C2/m", "property": "plasma frequency and Fermi velocity", "method": {"name": "r²SCAN+U (U = 3 eV on Cu)", "program": "The DFT code and BoltzTraP2 26.3.1", "known_error": "In our tests on 28 metals, its plasma frequencies missed the measured ones by 13% in the median and were mostly too high, most of all in the magnets Fe and FeSn, at 1.7 and 2.6 times the measured."}, "notes": ["BoltzTraP2 interpolated the bands from 2471 irreducible k-points. The sums over the Fermi surface are at 300 K, without spin–orbit coupling. The plasma frequency is Drude's, unscreened. All electrons are taken to have one mean free path λ, which isn't calculated. Correlations that make electrons heavier are left out.", "These figures depend on the U, and this method can leave a real Mott insulator metallic.", "These are the figures of the magnetic order that is given, and can change much with that order.", "The remaining notes are on the crystal's structure and ground state.", "r²SCAN+U can choose the wrong magnetic order, or give one to a crystal that really has none."], "caution": "Some of these results are doubtful; see the notes after them.", "structure": {"cell": {"a": 10.816, "b": 5.92, "c": 7.396, "beta": 129.77}, "sites": [["Na", "2a", 0, 0, 0], ["Cu", "4h", 0, 0.2483, 0.5], ["Cu", "4i", 0.2737, 0, 0.0084], ["F", "4i", 0.0082, 0, 0.3309], ["F", "4i", 0.4818, 0, 0.654], ["F", "8j", 0.2193, 0.2349, 0.1437]], "relaxed_in": "r²SCAN+U (U = 3 eV on Cu)", "starting_structure": "a calculated one from the Alexandria database"}, "values": {"plasma_frequency_eV": 0.41, "rms_fermi_velocity_1e5_m_per_s": 0.26, "resistivity_times_mean_free_path_1e-16_ohm_m2": 93.8, "lowest_plasma_frequency_eV": 0.13, "highest_plasma_frequency_eV": 0.62, "resistivity_times_mean_free_path_along_best_axis_1e-16_ohm_m2": 49.2, "resistivity_times_mean_free_path_along_worst_axis_1e-16_ohm_m2": 550, "spin_polarisation_of_current_percent": -100}, "ground_state": {"method": "r²SCAN+U", "program": "dft", "energy_above_hull_meV_per_atom": 108, "magnetic_order": "ferromagnetic", "kind_of_order_is_decided_in_this_method": false}, "notes_on_the_results": {"notes": ["The plasma frequency is 0.62 eV along b, 0.33 at 17° from c and 0.13 at 17° from the normal to the bc plane, with a root mean square of 0.41.", "The resistivity times λ is 49.2 × 10⁻¹⁶ Ω m² along b, 102 at 17° from c and 550 at 17° from the normal to the bc plane, with a harmonic mean of 93.8.", "The mean plasma frequency is 0.00 eV for the majority spin and 0.41 eV for the minority spin, which add in squares. In these sums the two spins have 0.00 and 1.38 states per eV and atom. With one relaxation time, the current's spin polarisation is 100%, in favour of the minority spin.", "A plasma frequency under 0.2 eV may be mostly the k-mesh's noise.", "The remaining notes are on the crystal's structure and ground state.", "The lowest calculated mixture of competing phases rests on the fitted energy of Cu, with which that metal's compounds are usually off by 0.1 eV for each of its atoms, and seldom by over 0.3. Alloys and other metal-rich compounds of Cu are left out in r²SCAN+U, and one of them might lower the mixture.", "The magnetic order is undecided, since the lowest states are too close to rank with confidence.", "The ground state's Fermi level lies less than 0.1 eV above a gap of about 2.2 eV, with 1 electron between them for every 13 atoms.", "The crystal comes out as a metal with its U, which suits insulators: a U favours moments, and an order of charges or orbitals that would open a gap can be missed."]}, "run_times": {"this_property": ["r²SCAN+U single point with band energies, 12 runs (13 atoms, 576 k-points, spin-polarised): from 41 s (bands at 495 k-points) to 1.8 min (bands at 494 k-points) on 16 vCPUs (Intel Xeon), summing to 13 min.", "BoltzTraP2, band interpolation and Boltzmann transport, 4 runs (13 atoms, 4 bands): from 3 s (323 irreducible k-points) to 26 s (2,471 irreducible k-points) on 4 vCPUs (AMD EPYC), summing to 38 s.", "Together these used 3.6 vCPU-hours."]}}